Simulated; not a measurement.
{"formula": "Sr2VO(PO4)2", "space_group": "Cc", "property": "surface energy and band edges", "of": {"face": "(1 1 -1)", "terminations": ["O, with O at 1.06 Å, OP at 1.38 Å, Sr at 1.60 Å, O at 2.04 Å, O at 2.27 Å, SrO at 2.54 Å, P at 2.74 Å and 2 O at 3.44 Å beneath it as cut", "O, with O at 1.09 Å, OP at 1.39 Å, Sr at 1.57 Å, O at 2.02 Å, O at 2.29 Å, SrO at 2.52 Å, P at 2.73 Å and 3 O at 3.52 Å beneath it as cut"]}, "method": {"name": "r²SCAN+U (U = 1 eV on V) on a slab", "program": "dft"}, "notes": ["The cut isn't flat, but goes round some atoms.", "The cut breaks 16.9 Sr–O (2.50 to 2.72 Å) and 3.4 V–O (2.02 to 2.03 Å) bonds per nm², for the two new faces together.", "The slab's two sides differ, so its energy and stress are their means, and any pair of numbers is in the order of the terminations.", "In the slab, the orbitals that have a U started from the crystal's own filling. The free atoms were slightly shaken. The outer ions' other fillings weren't searched, and one may lie lower.", "The slab is bare and stoichiometric. A learned potential (PET-OMat) chose its cut and starting positions, from which r²SCAN+U relaxed it, with its middle held.", "The remaining notes are on the crystal's structure and ground state.", "r²SCAN+U can choose the wrong magnetic order, or give one to a crystal that really has none.", "A U can give moments to a compound with one d electron that really has none, as it does the metal SrVO₃, and VO₂, whose ions really pair."], "caution": "Some of these results are doubtful; see the notes after them.", "values": {"mean_surface_energy_J_per_m2": null, "ionisation_energy_eV": null, "electron_affinity_eV": null}, "structure": {"cell": {"a": 7.361, "b": 15.831, "c": 6.732, "beta": 120.66}, "sites": [["Sr", "4a", 0, 0.042, 0], ["Sr", "4a", 0.0019, 0.3756, 0.4988], ["V", "4a", 0.2283, 0.2453, 0.2283], ["P", "4a", 0.0019, 0.1638, 0.5028], ["P", "4a", 0.0027, 0.4221, 0.0016], ["O", "4a", 0.0033, 0.2095, 0.0089], ["O", "4a", 0.1093, 0.1075, 0.7177], ["O", "4a", 0.1265, 0.3629, 0.217], ["O", "4a", 0.1607, 0.2227, 0.4806], ["O", "4a", 0.1652, 0.4765, 0.9871], ["O", "4a", 0.3389, 0.0251, 0.518], ["O", "4a", 0.3468, 0.275, 0.0242], ["O", "4a", 0.3824, 0.1365, 0.285], ["O", "4a", 0.3921, 0.3927, 0.7886]], "relaxed_in": "r²SCAN+U (U = 1 eV on V)", "starting_structure": "a calculated one from the Materials Project", "slab": {"atoms": 56, "thickness_A": 11.4, "surface_cell": {"a": 7.0, "b": 8.73, "gamma": 103.7}}}, "ground_state": {"method": "r²SCAN+U", "program": "dft", "energy_above_hull_meV_per_atom": 0, "magnetic_order": "ferromagnetic", "kind_of_order_is_decided_in_this_method": false}, "notes_on_the_results": {"notes": ["The slab, or the cell that it's set against, may not have kept the crystal's state of spins and orbitals. So its figures are unreliable, and none is given as a value.", "The remaining notes are on the crystal's structure and ground state.", "The magnetic order is undecided, since the lowest states are too close to rank with confidence.", "The gap depends on the order: in r²SCAN+U and on the same k-points, another state, with opposed spins and no net moment, has a gap that is 0.11 eV wider."], "on_the_method": {"known_error": "None applies, since it gives no value."}}, "run_times": {"this_property": ["The learned potential PET-OMat, first guess at the structure, which DFT may not use (28 atoms): 14 s on 4 vCPUs (AMD EPYC).", "The learned potential PET-OMat, screening and relaxations of candidate slabs, 4 runs: from 2.7 min (at most 96 atoms, 1 face) to 9.7 min (at most 96 atoms, 8 faces) on 16 vCPUs, summing to 27 min.", "r²SCAN+U single point, 16 runs (spin-polarised): from 13 s (28 atoms, 36 k-points) to 14 min (84 atoms, 56 k-points, cell with vacuum) on 16 vCPUs, summing to 58 min.", "r²SCAN+U single point (168 atoms, 32 k-points, spin-polarised, cell with vacuum): 15 min on 32 vCPUs (AMD EPYC).", "r²SCAN+U relaxation in a fixed cell, 9 runs (spin-polarised): from 56 s (28 atoms, 36 k-points, 6 steps) to 21 min (168 atoms, 8 k-points, cell with vacuum, 7 steps) on 16 vCPUs, summing to 43 min.", "r²SCAN+U single point with band energies, 3 runs (spin-polarised): from 21 s (28 atoms, 3×3×3 k-mesh, bands at 1 k-point) to 19 min (168 atoms, 10 k-points, bands at 17 k-points, cell with vacuum) on 16 vCPUs, summing to 23 min.", "HSE06 single point with band energies (28 atoms, 3×3×3 k-mesh, bands at 6 k-points, spin-polarised): 60 s on 16 vCPUs (AMD EPYC).", "HSE06 single point (112 atoms, 6 k-points, spin-polarised, cell with vacuum): 4.2 h on 32 vCPUs (Intel Xeon).", "HSE06 single point (56 atoms, 4 k-points, spin-polarised, cell with vacuum): 19 min on 16 vCPUs (AMD EPYC).", "Together these used 189 vCPU-hours.", "These runs were for 3 cuts of its faces together."]}}